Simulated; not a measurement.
{"formula": "SrTmAgSe3", "space_group": "P2_1/m", "property": "relaxed structure and formation energy", "method": {"name": "r²SCAN+rVV10", "program": "our DFT code"}, "notes": ["A learned potential took the relaxation's first steps, and DFT finished it. No distortion of lower symmetry was looked for, except any that an order of spins or orbitals brings, so the crystal may be unstable against one.", "The hull is built from a list of measured and predicted phases of these elements, in the same method. Most of those were relaxed by a learned potential and then loosely by DFT, which in a few left the potential's cell as it was.", "A label such as Se1 counts that element's sites, in the structure's order.", "Our list of phases has no other structure of this formula, so none was compared.", "Tm is calculated as trivalent, with its 4f electrons held in the core, so their moment and levels are left out. Its PAW file is pslibrary's, regenerated with an added f projector that was set by agreement with VASP.", "Holding 4f in the core leaves false steps in formation energy from one lanthanide to the next. The energy above the hull mostly cancels these steps. A frozen 4f shell overstates the lanthanides' contraction. In our r²SCAN tests against measured cells, insulators' volumes were typically 2% too large with Pr or Nd and 1 to 2% too small with Dy to Tm, against 0.5% too large with Y, La or Lu. Tm's empty 4f level may really lie below the conduction band, and narrow the gap.", "r²SCAN+rVV10 puts Cu's and Ag's filled d levels too high, so such a compound's gap is typically 0.6 to 1.1 eV too narrow, and can close."], "values": {"formation_energy_eV_per_atom": -1.756, "energy_above_hull_meV_per_atom": 1, "band_gap_eV": 1.23, "gap_is_direct": false, "least_direct_gap_eV": 1.31, "density_g_per_cm3": 6.58, "volume_Å3_per_atom": 25.3, "magnetic_order_without_4f_moments": "none", "dimensions_of_bonding": 3, "is_polar": false, "nearest_neighbours_Å": {"Ag–Se": 2.62, "Tm–Se": 2.82, "Sr–Se": 3.11}, "neighbours": {"Ag": "4 Se (1 at 2.62, 2 at 2.68 and 1 at 2.87 Å), 2 Ag at 2.79 Å and 2 Tm at 3.31 Å", "Sr": "7 Se (2 at 3.11, 4 at 3.20 and 1 at 3.35 Å)", "Tm": "6 Se (1 at 2.82, 3 at 2.83 and 2 at 2.85 Å) and 2 Ag at 3.31 Å [TmSe₆ octahedron, angles 85 to 100°]", "Se1": "1 Ag at 2.62 Å, 2 Tm at 2.85 Å and 3 Sr (2 at 3.20 and 1 at 3.35 Å)", "Se2": "3 Tm at 2.83 Å and 2 Sr at 3.11 Å", "Se3": "3 Ag (2 at 2.68 and 1 at 2.87 Å), 1 Tm at 2.82 Å and 2 Sr at 3.20 Å"}, "shortest_distances_of_other_pairs_Å": {"Ag–Sr": 3.49}, "lowest_mixture_of_other_formulas": [{"formula": "SrTm2Se4", "space_group": "Pnma", "share_of_atoms": 0.583, "formation_energy_eV_per_atom": -2.277, "structure_is_by_analogy": true}, {"formula": "Ag2Se", "space_group": "P2_12_12_1", "share_of_atoms": 0.25, "formation_energy_eV_per_atom": -0.125, "structure_is_from": "the Materials Project"}, {"formula": "SrSe", "space_group": "Fm-3m", "share_of_atoms": 0.167, "formation_energy_eV_per_atom": -2.388, "structure_is_from": "the Materials Project"}], "energy_above_that_mixture_meV_per_atom": 1}, "structure": {"cell": {"a": 8.27, "b": 4.115, "c": 9.234, "beta": 104.93}, "sites": [["Ag", "2e", 0.0904, 0.25, 0.0862], ["Sr", "2e", 0.2047, 0.25, 0.7475], ["Tm", "2e", 0.678, 0.25, 0.6635], ["Se", "2e", 0.0972, 0.25, 0.3717], ["Se", "2e", 0.5594, 0.25, 0.3471], ["Se", "2e", 0.7325, 0.25, 0.9784]], "relaxed_in": "r²SCAN+rVV10", "before_relaxation": {"source": "a calculated one from the Alexandria database", "space_group": "P2_1/m", "cell": {"a": 8.387, "b": 4.157, "c": 9.345, "beta": 104.65}, "sites": [["Ag", "2e", 0.0912, 0.25, 0.0883], ["Sr", "2e", 0.2021, 0.25, 0.7473], ["Tm", "2e", 0.677, 0.25, 0.6638], ["Se", "2e", 0.099, 0.25, 0.3729], ["Se", "2e", 0.5605, 0.25, 0.3477], ["Se", "2e", 0.7347, 0.25, 0.9786]]}}, "notes_on_the_results": {"notes": ["Through its 4 Se, Ag shares edges with 2 Ag, 3 Sr and 2 Tm, and corners with 2 Ag (Ag–Se–Ag 100°), 3 Sr and 1 Tm. Through its 7 Se, Sr shares faces with 2 Sr, edges with 3 Ag, 2 Sr and 4 Tm, and corners with 3 Ag and 6 Tm. Through its 6 Se, Tm shares edges with 2 Ag, 4 Sr and 4 Tm, and corners with 1 Ag and 6 Sr.", "The formation energy is relative to fcc Ag, fcc Sr (ferromagnetic in r²SCAN+rVV10, unlike the real metal; the moments lower that metal by about 8 meV per Sr atom), hcp Tm (taken without spin, though weak 5d moments would lower that metal by about 25 meV per atom in r²SCAN with 4f frozen) and trigonal Se.", "No moments survive from a start with parallel spins.", "The band gap is indirect, from Γ to the zone-boundary point k = (0, 0, 0.5). The least direct gap lies at the zone-boundary point k = (0, 0, 0.5). Here k is in the reciprocal axes of the conventional cell."], "on_the_method": {"known_error": "On compounds with a large volume per atom in our tests, it missed measured formation enthalpies by 0.06 eV per atom and volumes by 1.7% on average. Its competing phases and elements may have used any of our builds. Put on one zero, their energies agreed within 0.13 meV per atom in nine of ten, but about one magnetic run in fifty ended in another state."}}, "run_times": {"relaxation_and_ground_state": ["The learned potential PET-OMat, first guess at the structure, which DFT may not use (12 atoms): 10 s on 4 vCPUs (AMD EPYC).", "Our DFT code, r²SCAN+rVV10 single point (12 atoms, 36 k-points, spin-polarised): 33 s on 4 vCPUs (Intel Xeon).", "Our DFT code, r²SCAN+rVV10 single point (12 atoms, 144 k-points): 10 s on 16 vCPUs (Intel Xeon).", "Our DFT code, r²SCAN+rVV10 relaxation (12 atoms, 36 k-points, 6 steps): 15 s on 16 vCPUs (Intel Xeon).", "Our DFT code, r²SCAN+rVV10 single point with band energies (12 atoms, 36 k-points, bands at 93 k-points): 20 s on 16 vCPUs (Intel Xeon).", "Our DFT code, r²SCAN+rVV10 single point with band energies (12 atoms, 36 k-points, bands at 22 k-points): 18 s on 4 vCPUs (Intel Xeon).", "Together these used 16 vCPU-minutes."]}}